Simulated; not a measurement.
{"formula": "NiGa", "space_group": "Pm-3m", "property": "relaxed structure and ground state", "method": {"name": "HSEsol", "program": "dft", "in_general": "The crystal is relaxed with density functional theory in a plane-wave PAW code, using HSEsol, a hybrid of PBEsol with a quarter of exact exchange at short range, with spin. DFT starts from a learned potential's guess (PET-MAD or PET-OMat) where that lies near the starting structure, and from the starting structure too where the guess goes far. A few collinear magnetic orders are tried wherever a moment survives, and the relaxation keeps the starting symmetry unless such an order lowers it. All this is at 0 K, for perfectly ordered crystals, without zero-point energy, spin–orbit coupling, a Hubbard U or long-range dispersion forces. Here r²SCAN relaxes each crystal first and searches its magnetic orders. HSEsol then relaxes it again on a coarser k-mesh, and its energy is corrected to the usual mesh by the change that r²SCAN shows between the two. In HSE06, where we tested it, that leaves an error of about 2 meV per atom in an insulator, and up to 20 in a metal. Where both functionals give a crystal no moments and a gap of over 0.15 eV, and r²SCAN shows that the coarser mesh displaces its structure, that is corrected in the same way.", "caveats": ["Elemental Ni's magnetic order and energy are in doubt, since its d orbitals have several states. In our tests in HSE06, a ferromagnet of lower symmetry lay 0.05 eV per atom below the cubic one that was compared.", "HSEsol keeps HSE06's screening length, which HSE06's authors chose partly by its agreement with 13 solids' measured band gaps."]}, "notes": ["HSEsol began from r²SCAN's result, and ran on a coarser k-mesh. Its energy is corrected to the usual mesh by the change that r²SCAN shows between the two, which in a metal leaves it uncertain by 5 to 20 meV per atom.", "Elemental Ni's magnetic order and energy are in doubt, since its d orbitals have several states. In our tests in HSE06, a ferromagnet of lower symmetry lay 0.05 eV per atom below the cubic one that was compared."], "structure": {"cell": {"a": 2.854}, "sites": [["Ni", "1a", 0, 0, 0], ["Ga", "1b", 0.5, 0.5, 0.5]], "relaxed_in": "HSEsol", "starting_structure": "a measured one from the Crystallography Open Database", "before_relaxation": {"space_group": "Pm-3m", "cell": {"a": 2.886}, "sites": [["Ni", "1a", 0, 0, 0], ["Ga", "1b", 0.5, 0.5, 0.5]]}}, "values": {"volume_Å3_per_atom": 11.62, "density_g_per_cm3": 9.18, "formation_energy_eV_per_atom": -0.496, "band_gap_eV": 0.0, "magnetic_order": "none"}, "measured": ["Measured at an unlisted temperature: a = 2.886 Å (Guérin and Guivarc’h, Journal of Applied Physics 66, 2122, 1989; COD 1523760). The relaxed volume is 3.3% smaller."], "notes_on_the_results": {"notes": ["Relaxed NiGa: space group Pm-3m, 2 atoms in the primitive cell, 11.62 Å³ per atom, 9.18 g/cm³", "Neighbours: Ni has 8 Ga at 2.47 Å and 6 Ni at 2.85 Å. Ga has 8 Ni at 2.47 Å and 6 Ga at 2.85 Å.", "Formation energy: −0.496 eV per atom, from ferromagnetic fcc Ni (space group Fm-3m) and α-Ga (space group Cmce).", "Magnetism: no moments. No lower state with moments came from a search in r²SCAN, or from a start with high spins in HSEsol.", "r²SCAN had relaxed the crystal to 11.92 Å³ per atom.", "Band gap (HSEsol): none, so it is a metal."]}, "run_times": {"this_calculation": ["r²SCAN single point, 6 runs (2 atoms): from 3 s (500 k-points, spin-polarised) to 6 s (9,826 k-points) on 4 vCPUs, summing to 22 s.", "r²SCAN relaxation, 2 runs (2 atoms): 4 s (3,456 k-points, 6 steps) and 5 s (8,192 k-points, 4 steps) on 4 vCPUs (AMD EPYC).", "HSEsol single point, 3 runs (2 atoms, 2,048 k-points): from 33 s to 84 s (spin-polarised) on 16 vCPUs, summing to 2.7 min.", "HSEsol relaxation (2 atoms, 2,048 k-points, 4 steps): 2.5 min on 16 vCPUs (Intel Xeon).", "Together these used 85 vCPU-minutes."]}}